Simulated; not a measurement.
{"formula": "Sr2InTaO6", "space_group": "I4/m", "property": "dielectric response", "method": {"name": "r²SCAN perturbation theory, at 0 K", "program": "dft", "known_error": "In our tests against measurements, in r²SCAN, electronic permittivities under 5, in transition metals' compounds, were typically 10% off (4 crystals)."}, "notes": ["The indices and the reflectance, at normal incidence, hold well below the gap and above the vibrations, and the polarisability is by Clausius and Mossotti's relation. A single permittivity is a mean over directions, and the single index and the reflectance follow from the mean electronic permittivity. The principal indices are listed lowest first, and the birefringence is their spread.", "Tensors have x along a and y in the plane of a and b, and a Born tensor is that of the atom at its site's listed position, with a row for each direction of the field. An element's sites are numbered in the structure's order.", "The listed frequencies are harmonic, at Γ and transverse, with each degenerate set given once, and a negative one is imaginary. Stability away from Γ wasn't calculated.", "The values leave out spin–orbit coupling.", "The remaining notes are on the crystal's structure and ground state.", "A real form can lie above another if it is made at high pressure or temperature. DFT can also misrank two forms, as r²SCAN puts rutile above anatase, and hcp Co above bcc.", "In a wide-gap oxide of Ti, V, Nb, Ta, Mo or W, the gap in r²SCAN is typically 0 to 15% below the measured edge of absorption, by our tests."], "values": {"static_permittivity": null, "electronic_permittivity": 4.11, "ionic_permittivity": null, "refractive_index": 2.03, "principal_refractive_indices": [2.019, 2.019, 2.042], "birefringence": 0.022, "reflectance_below_the_gap": 0.115, "electronic_polarisability_Å3_per_formula_unit": 16.3, "static_permittivity_tensor": null, "electronic_permittivity_tensor": [[4.08, 0, 0], [0, 4.08, 0], [0, 0, 4.17]], "born_charges_e": [{"site": "Sr", "mean": 2.52, "tensor": [[2.43, -0.04, 0], [0.04, 2.43, 0], [0, 0, 2.7]]}, {"site": "In", "mean": 3.93, "tensor": [[3.91, 0.32, 0], [-0.32, 3.91, 0], [0, 0, 3.96]]}, {"site": "Ta", "mean": 6.47, "tensor": [[6.48, -0.29, 0], [0.29, 6.48, 0], [0, 0, 6.46]]}, {"site": "O1", "mean": -2.57, "tensor": [[-1.8, -0.03, 0], [0.03, -1.8, 0], [0, 0, -4.1]]}, {"site": "O2", "mean": -2.58, "tensor": [[-3.28, -1.04, 0], [-1.1, -2.55, 0], [0, 0, -1.9]]}], "infrared_active_frequencies_cm-1": [113, 151, 196, 234, 237, 268, 280, 589, 610], "permittivity_that_each_adds": null, "other_optical_frequencies_cm-1": [-72, 135, 142, 238, 268, 400, 420, 574, 584, 830], "highest_polar_longitudinal_frequency_cm-1": 752}, "structure": {"cell": {"a": 5.707, "c": 8.248}, "sites": [["Sr", "4d", 0, 0.5, 0.25], ["In", "2a", 0, 0, 0], ["Ta", "2b", 0, 0, 0.5], ["O", "4e", 0, 0, 0.2596], ["O", "8h", 0.2063, 0.3144, 0]], "relaxed_in": "r²SCAN", "starting_structure": "a calculated one from the Materials Project"}, "ground_state": {"method": "r²SCAN", "program": "dft", "energy_above_hull_meV_per_atom": 7, "magnetic_order": "none"}, "notes_on_the_results": {"notes": ["The static permittivity is too unsure to count as a result. A vibration at Γ is imaginary, at 72i cm⁻¹, so in r²SCAN the crystal would distort, unless zero-point motion or heat holds it. The ions' response holds only at a minimum. As calculated, the static permittivity would be 28.3 in the plane of a and b and 19.7 along c, with a mean of 25.4.", "The lowest optical vibration's kinetic energy is 88% O and 12% Sr, and the highest one's 100% O.", "By site, the lowest vibration's kinetic energy is 52% O1, 36% O2 and 12% Sr.", "The structure's symmetry forbids piezoelectricity.", "The remaining notes are on the crystal's structure and ground state.", "The crystal lies 7 meV per atom above another structure of this formula, a measured one (COD 1544359) in space group P2_1/c."]}, "run_times": {"this_property": ["r²SCAN DFPT Γ-point phonons, permittivity and Born charges with their ground state (10 atoms, 4×4×4 k-mesh, further k-points of its own for the field's response): 16 s on 16 vCPUs (AMD EPYC)."]}}